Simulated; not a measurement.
{"formula": "Al2O3", "space_group": "R-3c", "property": "relaxed structure and ground state", "method": {"name": "LDA", "program": "dft", "in_general": "The crystal is relaxed with density functional theory in a plane-wave PAW code, using LDA, the local density approximation, with spin. DFT starts from a learned potential's guess (PET-MAD or PET-OMat) where that lies near the starting structure, and from the starting structure too where the guess goes far. A few collinear magnetic orders are tried wherever a moment survives, and the relaxation keeps the starting symmetry unless such an order lowers it. All this is at 0 K, for perfectly ordered crystals, without zero-point energy, spin–orbit coupling, a Hubbard U or long-range dispersion forces.", "caveats": ["Its PAW files were made for PBE, and in tests two programs' LDA formation energies typically differed by 0.01 eV per atom, and by 0.02 in oxides."]}, "structure": {"cell": {"a": 4.729, "c": 12.892}, "sites": [["Al", "12c", 0, 0, 0.148], ["O", "18e", 0.3059, 0, 0.25]], "relaxed_in": "LDA", "starting_structure": "a measured one from the Crystallography Open Database", "before_relaxation": {"space_group": "R-3c", "cell": {"a": 4.758, "c": 12.99}, "sites": [["Al", "12c", 0, 0, 0.1477], ["O", "18e", 0.3062, 0, 0.25]]}}, "values": {"volume_Å3_per_atom": 8.32, "density_g_per_cm3": 4.07, "formation_energy_eV_per_atom": -3.422, "band_gap_eV": 6.43, "least_direct_gap_eV": 6.43, "magnetic_order": "none"}, "measured": ["Measured at 298 K: a = 4.758 Å and c = 12.990 Å (Schreyer et al., Journal of Applied Crystallography, 2014; COD 2300448). The relaxed volume is 2.0% smaller. In the measured cell, the relaxed fractional coordinates put every atom within 0.01 Å of its measured place."], "notes_on_the_results": {"notes": ["Relaxed Al₂O₃: space group R-3c, 10 atoms in the primitive cell, 8.32 Å³ per atom, 4.07 g/cm³", "Neighbours: Al has 6 O (3 at 1.84 and 3 at 1.95 Å) [AlO₆ octahedron, angles 80 to 101°]. O has 4 Al (2 at 1.84 and 2 at 1.95 Å). The shortest Al–Al distance is 2.63 Å.", "Formation energy: −3.422 eV per atom, from fcc Al (space group Fm-3m) and O₂ molecules.", "Magnetism: no moments survive from a start with parallel spins.", "Band gap (LDA): 6.43 eV, direct, at Γ."]}, "run_times": {"this_calculation": ["LDA single point, 2 runs (10 atoms): 2 s (448 k-points) and 8 s (5×5×5 k-mesh, spin-polarised) on 4 vCPUs (Intel Xeon).", "LDA relaxation (10 atoms, 5×5×5 k-mesh, 5 steps): 14 s on 4 vCPUs (Intel Xeon).", "LDA single point with band energies, 2 runs (10 atoms, 5×5×5 k-mesh): 1 s (bands at 3 k-points) and 3 s (bands at 101 k-points) on 4 vCPUs (Intel Xeon).", "Together these used 1.9 vCPU-minutes."]}}